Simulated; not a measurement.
{"formula": "Cs3UNp2Se6", "space_group": "C2/m", "property": "orbital make-up of the electronic states", "method": {"name": "r²SCAN+rVV10, with Löwdin's projections of the states", "program": "our DFT code", "known_error": "In our tests on 61 crystals, our DFT code and VASP agreed within 0.05 eV on a centre and 1 point on a share nine times in ten, but another choice of orbitals often changes a share by 10 to 60% of itself, and typically moves a centre by 0.1 eV, or by 0.3 for an early metal's d and 0.7 for a metal's p."}, "notes": ["Our DFT code projects the states on free atoms' orbitals, made orthogonal by Löwdin's method, and our own script averages over energy, so counts and shares are approximate.", "A shell's centre is the mean energy of the middle 80% of its filled states, over all its element's atoms, and its marks are the means around their 10% and 90% points. Its count includes its share of the bonds, so a formally empty shell has one too.", "Energies are from the valence-band top, and states are counted down to −12 eV, or −17 for Cs 5p, U 6d, Np 6d and Se 4p. A shell may have gaps between its marks, so its centre is a mean and needn't be a level. Weight in a distant band can pull a mark far out, and the centre too.", "In reality the 5f states of U and Np are much changed by spin–orbit coupling and by correlation, which are left out, so their figures are only a rough guide.", "The shares of the highest filled and the lowest empty state are means over any states that are degenerate with them. Those within 0.3 eV can differ, since a flatter band nearby can outweigh that state.", "The rest of the states lies in shells that aren't named, such as most elements' outer s, or in no orbital, as between the atoms. Most metals' empty p shells aren't projected on, so their neighbours' counts and shares take in part of that weight.", "The empty d shell of Cs isn't projected on, so the other atoms' shares take in part of that weight.", "The d shells of U and Np are wide enough to take in part of the neighbours' states, so their weight in the filled states can be too high.", "These states are calculated without spin–orbit coupling, which would split Cs 5p and Se 4p.", "The remaining notes are on the crystal's structure and ground state.", "A partly filled 5f shell has several states in r²SCAN, and a calculation can end in one that is up to 0.1 eV per atom above the lowest, with another gap and another ranking of the magnetic orders.", "The ground state's moments on uranium and neptunium are the spins alone, without the orbital moments that spin–orbit coupling brings. The real moments on uranium and neptunium, and their order, may be quite different, or they may vanish.", "r²SCAN puts the filled 5f levels of uranium and neptunium too high and the empty ones too low, so the real gap may be much wider than r²SCAN's.", "With spin–orbit coupling a gap in r²SCAN+rVV10 is usually too narrow, so it needn't be nearer the real one than the gap without.", "r²SCAN+rVV10 can choose the wrong magnetic order, or give one to a crystal that really has none."], "caution": "The crystal's structure or ground state is in some doubt; see the notes after the results.", "values": {"filled_shells": {"Cs 5p": {"electrons_per_atom": 6.0, "centre_eV": -9.99, "lower_mark_eV": -10.4, "upper_mark_eV": -9.8}, "U 6d": {"electrons_per_atom": 1.9, "centre_eV": null, "lower_mark_eV": null, "upper_mark_eV": -2.6}, "U 5f": {"electrons_per_atom": 3.2, "centre_eV": -0.29, "lower_mark_eV": -2.1, "upper_mark_eV": -0.1}, "Np 6d": {"electrons_per_atom": 1.9, "centre_eV": null, "lower_mark_eV": null, "upper_mark_eV": -2.4}, "Np 5f": {"electrons_per_atom": 4.2, "centre_eV": -1.08, "lower_mark_eV": -2.2, "upper_mark_eV": -0.8}, "Se 4p": {"electrons_per_atom": 4.8, "centre_eV": -3.23, "lower_mark_eV": -4.3, "upper_mark_eV": -2.5}}, "shares_within_0.3_eV_of_the_valence_band_top_percent": {"U 5f": 86, "Se 4p": 4, "Np 5f": 4, "Np 6d": 4, "the rest": 2}, "shares_within_0.3_eV_of_the_conduction_band_bottom_percent": {"Np 6d": 38, "U 6d": 20, "Se 4p": 7, "Np 5f": 7, "U 5f": 4, "the rest": 23}, "shares_of_the_highest_filled_state_percent": {"U 5f": 80, "Se 4p": 9, "Np 5f": 7, "Np 6d": 2, "the rest": 1}, "shares_of_the_lowest_empty_state_percent": {"Np 6d": 44, "U 6d": 23, "Se 4p": 6, "the rest": 27}, "other_spins_edge_below_the_valence_band_top_eV": 2.19, "other_spins_edge_above_the_conduction_band_bottom_eV": 0.39, "top_and_bottom_have_opposite_spins": false}, "structure": {"cell": {"a": 7.525, "b": 13.04, "c": 8.707, "beta": 106.86}, "sites": [["Cs", "2a", 0, 0, 0], ["Cs", "4g", 0, 0.3331, 0], ["U", "2d", 0, 0.5, 0.5], ["Np", "4h", 0, 0.1665, 0.5], ["Se", "4i", 0.2296, 0, 0.6908], ["Se", "8j", 0.2306, 0.3334, 0.6906]], "relaxed_in": "r²SCAN+rVV10", "starting_structure": "a calculated one from the Alexandria database"}, "ground_state": {"method": "r²SCAN+rVV10", "program": "our DFT code", "energy_above_hull_meV_per_atom": 0, "magnetic_order": "ferromagnetic", "kind_of_order_is_decided_in_this_method": false}, "notes_on_the_results": {"notes": ["Part of U 6d lies far down, among the s bands, which pull its lower mark down to −13.3 eV, and can pull its centre too, which comes out at −4.63 eV, so neither is given as a value.", "Part of Np 6d lies far down, among the s bands, which pull its lower mark down to −13.3 eV, and can pull its centre too, which comes out at −4.56 eV, so neither is given as a value.", "The highest energy at which Cs 5p holds most of the states is −9.72 eV, and the next band begins 4.80 eV above that.", "The remaining notes are on the crystal's structure and ground state.", "The magnetic order is undecided, since an order that lay near or below parallel spins in rougher runs has no final run on this structure.", "Relaxing the crystal in its magnetic order failed or led to another order, so its structure is not its own minimum."]}, "run_times": {"this_property": ["Our DFT code, r²SCAN+rVV10 single point with density of states, with its SCF unconverged (24 atoms, 48 k-points, 280-point k-mesh for the density of states, spin-polarised): 22 min on 16 vCPUs (Intel Xeon).", "Our DFT code, r²SCAN+rVV10 single point with density of states (24 atoms, 48 k-points, 280-point k-mesh for the density of states, spin-polarised): 46 min on 32 vCPUs (Intel Xeon).", "Together these used 30 vCPU-hours."]}}